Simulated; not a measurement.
{"formula": "Ca2ScGaO", "space_group": "P4/mmm", "property": "electric field gradients and quadrupole couplings", "method": {"name": "r²SCAN", "program": "dft", "known_error": "In our tests on 74 crystals, 83 quadrupole couplings of various elements lay typically 10% from the measured ones, and within 25% four times in five, though small ones can be far off."}, "notes": ["The gradients are for atoms at rest. Vzz is the tensor's principal value of largest size. A coupling is the size of eQVzz/h, for the isotope's tabulated quadrupole moment Q (Stone, IAEA, INDC(NDS)-0833, 2021)."], "caution": "Some of these results are doubtful; see the notes after them.", "structure": {"cell": {"a": 4.669, "c": 4.493}, "sites": [["Ca", "2e", 0, 0.5, 0.5], ["Sc", "1a", 0, 0, 0], ["Ga", "1c", 0.5, 0.5, 0], ["O", "1b", 0, 0, 0.5]], "relaxed_in": "r²SCAN", "starting_structure": "a calculated one from the Alexandria database"}, "values": {"sites": {"Ca": {"Vzz_1e21_V_per_m2": -2.25, "asymmetry": 0.5, "isotope": "43Ca", "quadrupole_coupling_size_MHz": 2.22, "highest_NQR_line_MHz": 0.463}, "Sc": {"Vzz_1e21_V_per_m2": -3.25, "asymmetry": 0.0, "isotope": "45Sc", "quadrupole_coupling_size_MHz": 17.3, "highest_NQR_line_MHz": 3.7}, "Ga": {"Vzz_1e21_V_per_m2": -3.11, "asymmetry": 0.0, "Vzz_axis": "along c", "isotope": "69Ga", "quadrupole_coupling_size_MHz": 12.9, "highest_NQR_line_MHz": 6.43}, "O": {"Vzz_1e21_V_per_m2": 2.46, "asymmetry": 0.0, "isotope": "17O", "quadrupole_coupling_size_MHz": 1.52, "highest_NQR_line_MHz": 0.457}}}, "ground_state": {"method": "r²SCAN", "program": "dft", "energy_above_hull_meV_per_atom": 81, "magnetic_order": "none"}, "notes_on_the_results": {"notes": ["By Löwdin's projections, Ga's p orbital along the axis of Vzz holds 1.01 electrons, and the two across it 0.96 each on average. These counts move charge from anions to cations, so they compare only between sites with like neighbours, and to about 0.03 electron. In our tests an imbalance of under 0.2 electron followed the gradient poorly.", "At Ca, Sc and O, a coarser mesh of k-points may change the gradient by up to a quarter, or by 0.04 × 10²¹ V/m² where it is small.", "The remaining notes are on the crystal's structure and ground state.", "The ground state's bands, in r²SCAN, touch or overlap only slightly, and that functional can close a real gap."]}, "run_times": {"this_property": ["r²SCAN single point with electric field gradients, 2 runs (5 atoms): 28 s (1,936 k-points) and 49 s (3,888 k-points) on 4 vCPUs (Intel Xeon).", "r²SCAN single point (5 atoms, 896 k-points): 21 s on 4 vCPUs (Intel Xeon).", "Together these used 6.5 vCPU-minutes."]}}